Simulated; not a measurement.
{"formula": "La6TeO12", "space_group": "R-3", "property": "lattice thermal conductivity", "of": {"temperature_K": 300}, "method": {"name": "the phonons' Boltzmann equation with three-phonon, four-phonon and isotope scattering, and wave-like tunnelling between branches, on forces from r²SCAN", "program": "The DFT code, phono3py 4.13 and FourPhonon 1.3, with our own scripts for the force constants", "known_error": "In our test of r²SCAN near 300 K on 44 crystals that are bonded in three dimensions, it lay typically 13% above single crystals' measured values and 50% above polycrystals', and one in ten was off by a factor of 2."}, "notes": ["The crystal is taken as perfectly ordered, and any mixing of its elements on one kind of site, as in a solid solution, would usually lower the conductivity, and greatly if their masses differ widely.", "The conductivity is a mean over directions, for the perfect lattice as it is at 0 K, whether or not that survives to this temperature.", "The force constants were fitted to the forces in 74 randomly displaced supercells, with Born charges found by perturbation theory with r²SCAN.", "The strongest bonds set the cubic forces' share, which says little of a loosely held atom.", "The carriers' medians are weighted by the heat that each mode carries, and that of the free path needn't be the product of the other two. These medians follow whichever modes still carry the heat, so more scattering can raise them.", "Branches are counted from the lowest at each wavevector.", "The phonons' mesh has 375 wavevectors, and a listed mode's share of the heat is that of all its equivalent wavevectors together. The modes nearest Γ also stand for the longer waves that the mesh misses, so their shares, and those of the lowest frequencies, depend on the mesh.", "Tunnelling between branches is in the conductivity, and is left out of the shares of the heat and of the medians.", "Wavevectors q are in the reciprocal axes of the conventional cell.", "The values leave out spin–orbit coupling.", "The remaining notes are on the crystal's structure and ground state.", "The gap in r²SCAN is typically 20 to 30% too narrow, by our tests."], "structure": {"cell": {"a": 10.354, "c": 9.928}, "sites": [["La", "18f", 0.0462, 0.2537, 0.649], ["Te", "3a", 0, 0, 0], ["O", "18f", 0.0364, 0.2278, 0.4049], ["O", "18f", 0.0415, 0.176, 0.8932]], "relaxed_in": "r²SCAN", "starting_structure": "a calculated one from the Open Quantum Materials Database"}, "values": {"conductivity_W_per_m_K": 4.5, "conductivity_by_axis_W_per_m_K": {"a": 4.1, "b": 4.1, "c": 5.2}, "isotopically_pure_conductivity_W_per_m_K": 4.5, "conductivity_in_100_nm_grains_W_per_m_K": 2.9, "conductivity_by_axis_within_one_100_nm_grain_W_per_m_K": {"a": 2.8, "b": 2.8, "c": 3.3}, "frequency_below_which_heat_is_carried_in_100_nm_grains_cm-1": {"50%": 63, "90%": 156}, "percent_of_heat_by_the_lowest_three_branches_in_100_nm_grains": 65, "lattice_thermal_diffusivity_mm2_per_s": 2.1, "isochoric_heat_capacity_MJ_per_m3_K": 2.12, "heat_carriers": {"median_free_path_nm": 39, "median_speed_km_per_s": 2.7, "median_lifetime_ps": 16, "percent_of_heat_capacity_that_carries_half_the_heat": 0.69}, "frequency_below_which_heat_is_carried_cm-1": {"50%": 55, "90%": 128}, "percent_of_heat_by_frequency_cm-1": {"0 to 20": 7, "20 to 40": 25, "40 to 60": 32, "60 to 80": 13, "80 to 100": 6, "100 to 120": 6, "120 to 140": 4, "140 to 160": 2, "160 to 180": 1, "180 to 200": 0, "over 200": 5}, "percent_of_heat_by_branch": {"1": 31, "2": 24, "3": 21, "4": 3, "5": 1, "6": 2, "7 to 57": 18}, "modes_that_carry_the_most_heat": [{"branch": 1, "at": "q = (1/5, 0, 0)", "equivalent_wavevectors": 6, "frequency_cm-1": 21, "speed_km_per_s": 2.8, "lifetime_ps": 87, "percent_of_heat": 6.3}, {"branch": 3, "at": "q = (1/5, 0, 0)", "equivalent_wavevectors": 6, "frequency_cm-1": 41, "speed_km_per_s": 5.4, "lifetime_ps": 20, "percent_of_heat": 5.5}, {"branch": 3, "at": "q = (0, 1/5, 1/5)", "equivalent_wavevectors": 6, "frequency_cm-1": 56, "speed_km_per_s": 5.4, "lifetime_ps": 18, "percent_of_heat": 4.2}, {"branch": 2, "at": "q = (1/5, 0, 0)", "equivalent_wavevectors": 6, "frequency_cm-1": 22, "speed_km_per_s": 2.9, "lifetime_ps": 44, "percent_of_heat": 3.6}, {"branch": 3, "at": "q = (1/5, 0, 1/5)", "equivalent_wavevectors": 6, "frequency_cm-1": 55, "speed_km_per_s": 5.2, "lifetime_ps": 16, "percent_of_heat": 3.5}, {"branch": 2, "at": "q = (0, 0, 1/5)", "equivalent_wavevectors": 2, "frequency_cm-1": 19, "speed_km_per_s": 2.9, "lifetime_ps": 130, "percent_of_heat": 3.3}, {"branch": 1, "at": "q = (0, 0, 1/5)", "equivalent_wavevectors": 2, "frequency_cm-1": 19, "speed_km_per_s": 2.9, "lifetime_ps": 130, "percent_of_heat": 3.3}, {"branch": 1, "at": "q = (1/5, 0, 1/5)", "equivalent_wavevectors": 6, "frequency_cm-1": 29, "speed_km_per_s": 2.8, "lifetime_ps": 40, "percent_of_heat": 2.5}], "heat_capacity_weighted_anharmonic_linewidth_percent_of_frequency": 2.0, "cubic_forces_at_classical_thermal_displacements_percent_of_harmonic": 15, "four_phonon_percent_of_heat_carrying_phonons_scattering": 4, "tunnelling_percent_of_conductivity": 8}, "ground_state": {"method": "r²SCAN", "program": "dft", "energy_above_hull_meV_per_atom": 0, "magnetic_order": "none"}, "notes_on_the_results": {"notes": ["The conductivity would be 4% higher without four-phonon scattering, and unchanged in the relaxation-time approximation.", "Our own correction for the longest sound waves, which phono3py's mesh samples poorly, gives 15% of the conductivity.", "The grains' walls are taken to scatter every phonon. The conductivity in grains includes 0.35 W/(m K) of tunnelling, which was calculated again with the walls' scattering added to the modes' widths. The values by axis within one grain include tunnelling.", "Tunnelling isn't calculated again for the mean values without four-phonon scattering and with one isotope of each element, but is held at 0.34 W/(m K).", "By the fitted force constants, the lowest optical mode at Γ is 88 cm⁻¹, moving the atoms mostly perpendicular to c, with 95% of its kinetic energy on La; and the lowest mode of the waves that double the cell, at q = (1/2, 0, 1/2), is 65 cm⁻¹, moving the atoms mostly perpendicular to c, with 93% of its kinetic energy on La. A mode can be low because its atoms are heavy, so these shares needn't show which atom is held most loosely.", "A separate calculation of its harmonic spectrum, by frozen waves, found no imaginary mode at its own wavevectors."]}, "run_times": {"this_property": ["Drawing of randomly displaced supercells: 2 s on 4 vCPUs (Intel Xeon).", "r²SCAN single point, 64 runs: from 9 s (95 atoms, 2 k-points) to 31 s (95 atoms, 2×2×2 k-mesh) on 16 vCPUs (AMD EPYC), summing to 16 min.", "r²SCAN single point, 14 runs (57 atoms, 4 k-points): 19 to 33 s each on 4 vCPUs (AMD EPYC), summing to 6.4 min.", "r²SCAN DFPT permittivity and Born charges with their ground state (19 atoms, 54 k-points, further k-points of its own for the field's response): 13 s on 16 vCPUs (AMD EPYC).", "phono3py and FourPhonon, phonon Boltzmann transport with three-phonon scattering and randomly sampled four-phonon processes, after a fit of force constants to given forces (19 atoms, 375 three-phonon q-points): 4.2 min on 16 vCPUs (Intel Xeon).", "Together these used 5.8 vCPU-hours."]}}